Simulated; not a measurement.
{"formula": "Mn2Ni", "space_group": "I4_1/amd", "property": "magnetocrystalline anisotropy and orbital moments", "method": {"name": "r²SCAN with spin–orbit coupling, in the projected form, by second variation, summed by tetrahedra, without the spins' canting", "program": "dft", "known_error": "On 20 ferromagnetic metals in our tests, given their measured structures and orders, it had the measured easy direction for 16 and the anisotropy constant within a factor of two for 10, but another order can reverse its sign. r²SCAN has no unique form for spins that can tilt. On 60 random magnets with small cells, in the DFT code but with smearing, older PAW data and coarser k-meshes, the spin–orbit part in its multicollinear form, which we trust less, differed from the projected form's by a median of 21%, and had the other sign for 6."}, "notes": ["The anisotropy is for 0 K, and includes the dipolar energy. We haven't tested the orbital moments against measurements.", "The remaining notes are on the crystal's structure and ground state.", "r²SCAN can give a metal moments that are too large, or that the real one lacks, and can choose the wrong order.", "r²SCAN's large moments on Mn made several metals' volumes over 5% too large in our tests."], "caution": "The crystal's structure or ground state is in some doubt; see the notes after the results.", "values": {"anisotropy_constant_MJ_per_m3": -0.32, "anisotropy_energy_meV_per_magnetic_atom": -0.038, "easy_plane_at_right_angles_to": "c", "direction_is_clear_of_the_k_point_error": true, "orbital_moments_μB": {"spins along c": {"Mn1": 0.012, "Mn2": 0.012, "Ni": 0.01}, "spins along a": {"Mn1": 0.012, "Mn2": 0.012, "Ni": 0.011}}}, "structure": {"origin_choice": 2, "cell": {"a": 3.631, "c": 22.968}, "sites": [["Mn", "8e", 0, 0.25, 0.1243], ["Mn", "8e", 0, 0.25, 0.2882], ["Ni", "8e", 0, 0.25, 0.7921]], "relaxed_in": "r²SCAN", "starting_structure": "a calculated one from the Alexandria database"}, "ground_state": {"method": "r²SCAN", "program": "dft", "energy_above_hull_meV_per_atom": 40, "magnetic_order": "antiferromagnetic"}, "notes_on_the_results": {"notes": ["In the calculated order, spins are opposed in all of the Mn2–Mn2 pairs at 2.52 Å and in all of the Mn1–Mn1 pairs at 2.57 Å. An element's sites are numbered as they come in the structure. The real crystal's pattern can be another.", "Spin–orbit coupling is added to the collinear state by second variation. In r²SCAN the spin moments within atomic spheres are Mn1 ±3.63 and ±3.53; Mn2 ±3.64 and ±3.53; Ni ±0.32 and ±0.03 μB. The magnetic atoms are taken to be those of Mn1 and Mn2.", "The spins lie in the plane at right angles to c. Along c they cost 0.0377 meV per magnetic atom more, so K = −0.319 MJ/m³, to within about 0.050 from the k-points and how they are summed.", "In meV per magnetic atom, the energy along a less that along c is made of −0.0359 from spin–orbit coupling in second variation with smearing, −0.0003 from removing the smearing and −0.0015 from the dipolar fields between the atoms (without a sample's shape). Half the change in each element's spin–orbit energy is Mn +0.0030, Ni −0.0382. That splits what two elements cause together equally between them, and would add up to the first part if second order were exact.", "Orbital moments are means over a site's atoms, projected on orthogonalised (Löwdin) atomic orbitals, in second variation, and positive where parallel to the atom's spin.", "The dipolar part is summed over the spin density of the run without spin–orbit coupling. It leaves out each atom's field on itself, taking an atom to be all the points that lie nearest to it. With touching spheres as the atoms, it would be −0.0003 meV per magnetic atom, in place of −0.0015.", "In its projected form, r²SCAN sees the spin density only along the direction that is being tested, so a tilt of the spins away from that direction has no exchange field. Symmetry lets the spins cant when they lie along some of these directions. The projected form leaves out the energy of that canting, which can exceed the whole anisotropy, and reverse its sign.", "The finest k-mesh has 2,304 points. The directions' energies are summed on it by tetrahedra, which have no smearing but converge more slowly with the k-mesh. The density, the spin and orbital moments and the elements' shares have a Gaussian smearing of 0.1 eV. The PAW data and the cutoff, of 528 eV, are the defaults of the DFT code.", "The remaining notes are on the crystal's structure and ground state.", "A non-collinear magnetic order, of which none was calculated, is likely to be lower.", "In its magnetic order, a distortion shifts atoms by up to 0.02 Å, which is averaged out in the structure that is given."]}, "run_times": {"this_property": ["r²SCAN single point (12 atoms, 288 k-points, spin-polarised): 89 s on 8 vCPUs (Intel Xeon).", "NumPy and SciPy, dipolar sum over the spin density: 10 s on 8 vCPUs (Intel Xeon).", "r²SCAN single point with force-theorem magnetic anisotropy, continued from the converged state (12 atoms, 288 k-points, 2,304-point k-mesh for the non-self-consistent bands, spin-polarised): 14 min on 8 vCPUs (Intel Xeon).", "Together these used 2.1 vCPU-hours."]}}